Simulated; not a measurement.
{"formula": "BaMgSbF", "space_group": "P4/nmm", "property": "dielectric response", "method": {"name": "r²SCAN perturbation theory for the field, and r²SCAN+rVV10 finite displacements for the vibrations, at 0 K", "program": "dft", "known_error": "In our tests against measurements, in r²SCAN, electronic permittivities of main-group and closed-shell compounds were typically 4% too high (65 crystals), and static ones under 20 were 4% off (85, mostly measured at room temperature)."}, "notes": ["The indices and the reflectance, at normal incidence, hold well below the gap and above the vibrations, and the polarisability is by Clausius and Mossotti's relation. A single permittivity is a mean over directions, and the single index and the reflectance follow from the mean electronic permittivity. The principal indices are listed lowest first, and the birefringence is their spread.", "Tensors have x along a and y in the plane of a and b, and a Born tensor is that of the atom at its site's listed position, with a row for each direction of the field.", "The listed frequencies are harmonic, at Γ and transverse, with each degenerate set given once. Stability away from Γ wasn't calculated.", "The values leave out spin–orbit coupling.", "The remaining notes are on the crystal's structure and ground state.", "The gap in r²SCAN+rVV10 is typically 20 to 30% too narrow, by our tests.", "With spin–orbit coupling a gap in r²SCAN+rVV10 is usually too narrow, so it needn't be nearer the real one than the gap without."], "values": {"static_permittivity": 13.6, "electronic_permittivity": 6.31, "ionic_permittivity": 7.33, "refractive_index": 2.51, "principal_refractive_indices": [2.248, 2.633, 2.633], "birefringence": 0.385, "reflectance_below_the_gap": 0.185, "electronic_polarisability_Å3_per_formula_unit": 15.6, "static_permittivity_tensor": [[13.4, 0, 0], [0, 13.4, 0], [0, 0, 14.2]], "electronic_permittivity_tensor": [[6.93, 0, 0], [0, 6.93, 0], [0, 0, 5.05]], "born_charges_e": [{"site": "Ba", "mean": 3.07, "tensor": [[2.81, 0, 0], [0, 2.81, 0], [0, 0, 3.59]]}, {"site": "Mg", "mean": 1.37, "tensor": [[1.75, 0, 0], [0, 1.75, 0], [0, 0, 0.6]]}, {"site": "Sb", "mean": -2.52, "tensor": [[-2.96, 0, 0], [0, -2.96, 0], [0, 0, -1.66]]}, {"site": "F", "mean": -1.91, "tensor": [[-1.6, 0, 0], [0, -1.6, 0], [0, 0, -2.54]]}], "infrared_active_frequencies_cm-1": [68, 73, 201, 205, 228, 292], "permittivity_that_each_adds": [1.38, 1.79, 2.3, 0.59, 1.25, 0.01], "other_optical_frequencies_cm-1": [82, 103, 107, 131, 200, 207, 226, 262], "highest_polar_longitudinal_frequency_cm-1": 309}, "structure": {"origin_choice": 2, "cell": {"a": 4.596, "c": 9.705}, "sites": [["Ba", "2c", 0.25, 0.25, 0.3616], ["Mg", "2a", 0.75, 0.25, 0], ["Sb", "2c", 0.25, 0.25, 0.8225], ["F", "2b", 0.75, 0.25, 0.5]], "relaxed_in": "r²SCAN+rVV10", "starting_structure": "a calculated one, made by putting other elements into a structure from the Materials Project or the Crystallography Open Database and relaxing it with the learned potential PET-OMat"}, "ground_state": {"method": "r²SCAN+rVV10", "program": "dft", "energy_above_hull_meV_per_atom": 0, "magnetic_order": "none"}, "notes_on_the_results": {"notes": ["Of the 7.33 that the ions add to the mean permittivity, 2.30 comes from the vibration at 201 cm⁻¹ (kinetic energy 80% F and 10% Ba), 1.79 from that at 73 cm⁻¹ (48% Ba and 47% Sb) and 1.38 from that at 68 cm⁻¹ (44% Ba and 42% Sb). The polar vibrations' mean frequency, weighted by what each adds and taken over inverse squares, is 100 cm⁻¹.", "The lowest optical vibration's kinetic energy is 44% Ba and 42% Sb, and the highest one's 74% Mg, 13% Sb and 11% F.", "The structure's symmetry forbids piezoelectricity."]}, "run_times": {"this_property": ["r²SCAN+rVV10 finite-difference Γ-point phonons with their ground state (8 atoms, 72 k-points): 58 s on 16 vCPUs (Intel Xeon).", "r²SCAN DFPT permittivity and Born charges with their ground state (8 atoms, 72 k-points, 200-point k-mesh for the density and further k-points of its own for the field's response): 1.8 min on 4 vCPUs (AMD EPYC).", "Together these used 22 vCPU-minutes."]}}